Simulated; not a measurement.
{"formula": "AgHfO(PO4)", "space_group": "C2/c", "property": "surface energy and band edges", "of": {"face": "(1 1 -1)", "terminations": ["Ag, with 2 O at 1.01 Å beneath it as cut", "O, with Hf at 0.89 Å beneath it as cut"]}, "method": {"name": "r²SCAN on a slab, with HSE06 for the band edges that are marked so", "program": "dft", "known_error": "In our tests on ten faces, ionisation energies were on average 0.4 eV off in HSE06 and 0.8 in r²SCAN, and up to 1.1 and 1.7 too low (MgO), and seven faces' affinities 0.3 and 0.4 eV off on average, and up to 0.9 and 1.2; the surface energy is untested."}, "notes": ["The band edges are the crystal's own, and leave out the face's states in the gap, which either side may hold.", "The cut isn't flat, but goes round some atoms.", "The slab's two sides differ, so its energy and stress are their means, and any pair of numbers is in the order of the terminations.", "The slab is bare and stoichiometric. A learned potential (PET-OMat) chose its cut and starting positions, from which r²SCAN relaxed it, with its middle held. A reconstruction may have been missed.", "The values leave out spin–orbit coupling.", "The remaining notes are on the crystal's structure and ground state.", "r²SCAN puts Cu's and Ag's filled d levels too high, so such a compound's gap is typically 0.8 to 1.5 eV too narrow, and can close."], "caution": "Some of these results are doubtful; see the notes after them.", "values": {"mean_surface_energy_J_per_m2": 0.97, "ionisation_energy_eV": [7.01, 6.73], "electron_affinity_eV": [3.64, 3.36], "ionisation_energy_hse06_eV": [7.86, 7.6], "electron_affinity_hse06_eV": [3.24, 2.98], "empty_surface_states_below_conduction_bottom_eV": 0.19, "mean_tensile_surface_stress_averaged_over_directions_N_per_m": 0.1, "outer_atoms_move_out_from_slab_middle_A": [{"Ag": -0.68}, {"O": 0.3}]}, "structure": {"cell": {"a": 7.111, "b": 8.708, "c": 7.606, "beta": 117.04}, "sites": [["Ag", "4e", 0, 0.3264, 0.25], ["Hf", "4a", 0, 0, 0], ["P", "4e", 0, 0.6758, 0.25], ["O", "4e", 0, 0.0743, 0.25], ["O", "8f", 0.0737, 0.2227, 0.6275], ["O", "8f", 0.1805, 0.431, 0.887]], "relaxed_in": "r²SCAN", "starting_structure": "a calculated one from the Alexandria database", "slab": {"atoms": 64, "thickness_A": 20.3, "surface_cell": {"a": 5.62, "b": 7.7, "gamma": 72.5}}}, "ground_state": {"method": "r²SCAN", "program": "dft", "energy_above_hull_meV_per_atom": 41, "magnetic_order": "none"}, "notes_on_the_results": {"notes": ["Relaxing moves Ag atoms by up to 2.2 Å, so the values are of a face that has rearranged, and may no longer end as it was cut.", "The cut breaks 7.3 Hf–O (2.01 to 2.12 Å) and 2.4 Ag–O (2.20 Å) bonds per nm², besides 9.7 Ag–O (2.77 to 2.82 Å) contacts, for the two new faces together."]}, "run_times": {"this_property": ["The learned potential PET-OMat, first guess at the structure, which DFT may not use (16 atoms): 11 s on 4 vCPUs (AMD EPYC).", "The learned potential PET-OMat, screening and relaxations of candidate slabs, 3 runs (at most 128 atoms): from 3.9 min (1 face) to 16 min (14 faces) on 16 vCPUs (Intel Xeon), summing to 25 min.", "r²SCAN relaxation in a fixed cell, 6 runs (cell with vacuum): from 38 s (48 atoms, 9 k-points, 9 steps) to 2.6 min (64 atoms, 9 k-points, 7 steps) on 16 vCPUs (Intel Xeon), summing to 10 min.", "r²SCAN single point, 10 runs (cell with vacuum): from 18 s (64 atoms, 4 k-points) to 1.7 min (96 atoms, 9 k-points) on 16 vCPUs (Intel Xeon), summing to 8.0 min.", "r²SCAN single point, 3 runs (16 atoms): from 16 s to 17 s (both of those: 60 k-points) on 4 vCPUs (Intel Xeon), summing to 50 s.", "r²SCAN single point with band energies, 3 runs (cell with vacuum): from 62 s to 2.8 min (both of those: 64 atoms, 12 k-points, bands at 29 k-points) on 16 vCPUs (Intel Xeon), summing to 6.0 min.", "r²SCAN single point with band energies, 2 runs (16 atoms, bands at 1 k-point): 8 s (30 k-points) and 8 s (45 k-points) on 4 vCPUs (Intel Xeon).", "HSE06 single point with band energies (16 atoms, 30 k-points, bands at 1 k-point): 13 s on 16 vCPUs (Intel Xeon).", "HSE06 single point, 3 runs (cell with vacuum): from 2.1 min to 2.3 min (both of those: 48 atoms, 6 k-points) on 16 vCPUs (Intel Xeon), summing to 6.8 min.", "Together these used 15 vCPU-hours.", "These runs were for 3 cuts of its faces together."]}}